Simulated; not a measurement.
{"formula": "V4Al3", "space_group": "I4/mmm", "property": "Bader charges", "method": {"name": "r²SCAN, with Bader's analysis of the density", "program": "our DFT code", "known_error": "In our tests on over 100 crystals, our DFT code's and VASP's mean charges of an element differed by 0.01 e in the median, and by about 0.3 e at most, in perchlorates, where our DFT code's match a calculation with all the electrons."}, "notes": ["A Bader charge is not an oxidation state: in a salt it's usually smaller, and in an alloy it also counts how the atoms share the space.", "Our own script averages the atoms' charges, and gives any maximum of the density on a bond between two like atoms of a non-metal or metalloid to those atoms.", "Electrons between the atoms, as in an electride, count as an atom's unless the density has a maximum there."], "values": {"mean_charges_e": {"V": 0.03, "Al": -0.04}, "mean_basin_volumes_Å3": {"V": 13.6, "Al": 15.0}}, "structure": {"cell": {"a": 3.131, "c": 20.259}, "sites": [["V", "4e", 0, 0, 0.1346], ["V", "4e", 0, 0, 0.4208], ["Al", "2a", 0, 0, 0], ["Al", "4e", 0, 0, 0.2889]], "relaxed_in": "r²SCAN", "starting_structure": "a calculated one from the Alexandria database"}, "ground_state": {"method": "r²SCAN", "program": "our DFT code", "energy_above_hull_meV_per_atom": 93, "magnetic_order": "none"}, "run_times": {"this_property": ["Our DFT code, r²SCAN single point with Bader charges (7 atoms, 1,024 k-points): 28 s on 4 vCPUs (AMD EPYC)."]}}